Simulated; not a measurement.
{"formula": "Hf2Co2Ag", "space_group": "P4/mbm", "property": "altermagnetism and spin splitting", "method": {"name": "r²SCAN", "program": "The DFT code and BoltzTraP2 26.3.1", "known_error": "Its classing of a given order agreed with a second analysis for all 137 antiferromagnets in our tests, and r²SCAN overstated the largest splitting by 40% in the one metal that we set against photoemission (Yang et al., arXiv:2405.12575)."}, "notes": ["The remaining notes are on the crystal's structure and ground state.", "r²SCAN puts the magnetic metals Cr, Fe and Co too low in energy beside many of their compounds, so one that has been made can seem unstable, most of all where that element is among its competing phases.", "r²SCAN can give a metal moments that are too large, or that the real one lacks, and can choose the wrong order."], "structure": {"cell": {"a": 7.088, "c": 3.228}, "sites": [["Hf", "4g", 0.1733, 0.6733, 0], ["Co", "4h", 0.3797, 0.8797, 0.5], ["Ag", "2b", 0, 0, 0.5]], "relaxed_in": "r²SCAN", "starting_structure": "a calculated one from the Alexandria database"}, "values": {"is_altermagnet": true, "largest_spin_moment_within_a_sphere_μB": 1.23, "wave_type": "d", "mean_splitting_in_the_top_1_eV_of_filled_states_eV": 0.069, "mean_splitting_in_the_bottom_1_eV_of_empty_states_eV": 0.067, "largest_splitting_in_those_filled_states_eV": 0.522, "largest_spin_polarisation_of_a_current_percent": 35, "is_clearly_below_other_sorts_of_order": null, "best_other_order_less_best_altermagnet_meV_per_magnetic_atom": 14}, "ground_state": {"method": "r²SCAN", "program": "dft", "energy_above_hull_meV_per_atom": 159, "magnetic_order": "antiferromagnetic"}, "notes_on_the_results": {"notes": ["In the calculated order, spins are parallel out to 3.23 Å, and opposed in all of the Co–Co pairs at 3.99 Å and in none at 4.03 Å. The real crystal's pattern can be another.", "It is an altermagnet, of d-wave type. No translation or inversion takes one spin's atoms to the other's, but a fourfold rotation does. So the two spins' bands are split, with a sign that changes across two surfaces through Γ. Of the orders that were searched, the best that isn't an altermagnet lies 16 meV per Co higher. An order that alternates from cell to cell is no altermagnet. For each of the 5 distinct ways to double the cell, the one that is most like this order was also run, with no atom moved from this order's own relaxed structure. The lowest of those, which alternates across the (100) planes, lies 14 meV per Co higher. The energy that is given for the best other order counts the lowest of the doubled cells too.", "The splittings leave out spin–orbit coupling, and are between each band and the same band of the other spin at its k-point. A mean splitting is over a mesh of 1,009 k-points that is skewed to keep off the planes where symmetry allows no splitting. The largest splitting found in the top 1 eV of the filled states is 0.52 eV, between −0.42 and +0.10 eV from the Fermi level, at a point near k = (0.32, 0.22, 0.33). Bands are paired in order of energy, which understates a splitting where they cross. By BoltzTraP2, at 300 K and with one relaxation time for both spins, a current is polarised by up to 35%, one way along [1 1 0] and the other way along [1 −1 0]. Here k is in the reciprocal axes of the conventional cell."]}, "run_times": {"this_property": ["r²SCAN single point with band energies (10 atoms, 550 k-points, bands at 504 k-points, spin-polarised): 94 s on 16 vCPUs (Intel Xeon).", "BoltzTraP2, band interpolation and Boltzmann transport for one spin (10 atoms, 8 bands, 224 irreducible k-points): 3 s on 16 vCPUs (AMD EPYC).", "r²SCAN single point (10 atoms, 320 k-points, spin-polarised): 70 s on 4 vCPUs (Intel Xeon).", "r²SCAN single point, 5 runs (20 atoms, 160 k-points, spin-polarised): 28 s to 2.2 min each on 16 vCPUs, summing to 6.0 min.", "Together these used 2.1 vCPU-hours."]}}